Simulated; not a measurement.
{"material": "amorphous Zr₃₉Hf₃₇La₂₄ oxynitride with 29% N", "family": "amorphous high-κ oxides", "design": {"base": "La", "second": "Hf", "second_percent": 37, "third": "Zr", "third_percent": 39, "fourth": null, "fourth_percent": 0, "nitrogen": 29}, "nominal_atomic_percent": {"Hf": 14.0, "La": 9.08, "N": 18.02, "O": 44.13, "Zr": 14.76}, "method": "One cell of this glass, which learned potentials quenched from the melt and DFT then relaxed. One cell's values scatter about the glass's. Springs kept the hot anions from pairing. So fast a quench leaves more disorder than a real glass has, and the composition may really crystallise or unmix. VASP then calculated the cells in r²SCAN+rVV10 at one k-point, without spin. A cell counts as relaxed if no force is over 0.15 eV/Å. A learned potential proposes how the ions follow a strain or a field, and directions in which it slides are pinned. That can leave one cell's modulus a fifth too high. The moduli are Voigt's averages, an upper bound. Neighbours are counted within 1.32 times the cation's usual distance to its three nearest anions, and their means are over the cations. The mean bond length averages each kind of bond's median. The formation energy is from the elements' crystals and molecules, whose runs had their own cutoff and k-meshes, with no correction. The electrons' responses are plain r²SCAN's. The spectrum is of independent electrons on a finer mesh, with the empty bands raised by HSE06's shift. Tauc's line is fitted where α is 30,000 to 200,000 per cm, and no gap is given where it ends well below the cells' lowest transitions. The index is at 633 nm, from ε∞ in a finite field, with that spectrum's dispersion.", "check_against_measurements": {"summary": "Against measurements on dense films and bulk glasses of oxides and oxynitrides, this method's mean error, and its root-mean-square error in a change, were: density 1% low and 5% (45 cases); Young's modulus 18% low and 21% (29 cases); index 1% high and 3% (34 cases); dielectric constant κ 3% low and 37% (76 cases); Tauc gap 13% low and 23% (31 cases, and 1 with no value). Over amorphous materials of all sorts, they were 1% high and 2% for 50 bond lengths, and 1% high and 13% for 53 coordination numbers. No formation energy or thermal conductivity was compared.", "properties": {"density": {"bar": "met", "least_change_taken_as_resolved": "12%"}, "Young's modulus": {"bar": "missed, with an error in a change of 21% (23% among films), against a bar of 11% and 64% for predicting no change", "least_change_taken_as_resolved": "26%"}, "refractive index": {"bar": "missed, with an error in a change of 4.1% among films, against a bar of 3.5% and 19% for predicting no change", "least_change_taken_as_resolved": "7%"}, "dielectric constant κ": {"bar": "missed, with an error in a change of 37% (45% among films), against a bar of 15% and 90% for predicting no change", "least_change_taken_as_resolved": "57%"}, "Tauc gap": {"bar": "missed, with an error in a change of 23%, against a bar of 9% and 39% for predicting no change", "least_change_taken_as_resolved": "26%"}, "mean bond length": {"bar": "missed, with an error in a change of 2.7% among films, against a bar of 2% and 22% for predicting no change", "least_change_taken_as_resolved": "4%"}, "mean coordination number": {"bar": "missed, with an error in a change of 13% (15% among films), against a bar of 10% and 69% for predicting no change", "least_change_taken_as_resolved": "17%"}}}, "known_limit": "In the comparison with measurements, five of nine films with much La or Zr had a calculated κ of 1.6 to 1.8 times the measured one, though two of LaLuO₃ had a third too little. So a rise in κ that comes from adding either may not be real.", "atoms_in_the_cell": {"Hf": 13, "La": 9, "N": 17, "O": 42, "Zr": 14}, "density_g_per_cm3": 7.085, "youngs_modulus_gpa": 103.574, "mean_coordination": 5.972, "mean_bond_length_angstrom": 2.232, "formation_energy_ev_per_atom": -3.066, "static_dielectric_constant": 25.004, "refractive_index": 2.324, "tauc_gap_ev": 3.454, "bulk_modulus_gpa": 100.617, "shear_modulus_gpa": 38.983, "electronic_dielectric_constant": 5.113, "hse06_gap_between_levels_at_gamma_ev": 3.203, "failures": [], "structure_from_the_learned_potential": {"cubic_cell_side_angstrom": 11.084, "positions_angstrom": {"Hf": [[2.23, 9.542, 9.021], [7.35, 6.031, 2.96], [10.187, 0.677, 5.633], [3.22, 1.697, 2.858], [4.607, 7.591, 10.206], [0.244, 3.267, 7.133], [7.44, 1.081, 6.82], [1.505, 7.003, 0.745], [9.717, 1.193, 9.143], [5.666, 3.094, 4.312], [10.606, 9.013, 7.523], [6.059, 1.39, 0.941], [10.102, 3.623, 0.064]], "La": [[3.197, 1.332, 6.487], [9.301, 9.141, 3.808], [1.922, 8.587, 4.816], [5.995, 10.616, 4.277], [5.193, 7.349, 6.093], [4.82, 4.16, 8.391], [1.482, 6.097, 8.544], [0.982, 4.637, 3.024], [1.88, 1.851, 10.099]], "N": [[10.655, 1.229, 0.085], [7.242, 4.296, 4.003], [4.487, 0.34, 1.769], [0.029, 3.085, 9.147], [0.088, 5.52, 0.168], [3.61, 5.971, 7.37], [2.445, 7.592, 10.163], [1.39, 8.352, 7.524], [6.616, 8.124, 9.736], [7.776, 6.948, 1.065], [8.384, 10.754, 5.544], [11.044, 8.213, 0.862], [8.413, 4.285, 1.402], [10.929, 10.518, 8.928], [4.796, 8.371, 1.008], [1.875, 0.133, 2.732], [9.432, 2.025, 7.152]], "O": [[5.088, 5.628, 10.318], [9.865, 7.683, 9.065], [6.882, 1.739, 4.965], [10.078, 4.346, 4.245], [7.978, 0.14, 8.627], [2.473, 3.313, 4.163], [5.78, 3.172, 11.007], [4.256, 9.212, 8.901], [6.364, 10.848, 10.798], [10.198, 10.446, 2.082], [10.026, 1.502, 3.846], [7.298, 9.544, 2.662], [2.717, 0.345, 8.486], [3.338, 6.346, 4.432], [9.339, 7.629, 6.581], [8.546, 2.855, 9.937], [4.657, 3.685, 5.92], [4.373, 1.268, 4.475], [1.9, 10.375, 10.942], [5.906, 7.17, 3.805], [3.16, 3.825, 10.065], [5.628, 0.179, 7.176], [6.953, 5.638, 7.567], [7.429, 1.616, 2.281], [2.893, 5.649, 1.649], [6.785, 8.656, 7.212], [10.695, 3.12, 1.959], [8.731, 6.893, 4.056], [0.937, 5.107, 6.182], [8.407, 5.521, 9.737], [2.399, 2.827, 1.328], [0.347, 6.974, 4.275], [11.068, 9.896, 5.597], [2.503, 8.178, 2.412], [2.408, 3.333, 7.42], [9.784, 4.83, 7.129], [0.881, 1.596, 6.15], [5.538, 5.474, 1.774], [6.753, 2.876, 7.689], [4.869, 2.966, 2.381], [4.173, 9.178, 5.061], [8.803, 9.274, 10.969]], "Zr": [[4.292, 6.977, 2.579], [10.065, 6.021, 5.389], [0.072, 1.057, 2.173], [3.071, 9.983, 1.457], [4.027, 4.139, 0.76], [2.931, 4.82, 5.78], [8.684, 3.114, 3.128], [10.606, 10.046, 0.036], [7.041, 5.069, 0.143], [6.971, 8.95, 0.746], [7.908, 7.268, 8.232], [6.228, 10.031, 8.773], [9.593, 7.067, 11.053], [8.327, 3.964, 8.18]]}}, "structure_relaxed_by_dft": {"cubic_cell_side_angstrom": 11.051, "positions_angstrom": {"Hf": [[2.32, 9.499, 8.958], [7.319, 6.015, 3.061], [10.145, 0.664, 5.54], [3.209, 1.726, 2.832], [4.61, 7.52, 10.177], [0.186, 3.254, 7.078], [7.416, 1.026, 6.746], [1.566, 7.031, 0.823], [9.683, 1.152, 9.105], [5.595, 3.095, 4.319], [10.641, 8.956, 7.475], [5.95, 1.352, 0.842], [9.907, 3.785, 11.045]], "La": [[3.138, 1.272, 6.432], [9.298, 9.094, 3.68], [1.856, 8.583, 4.776], [5.963, 10.584, 4.22], [4.977, 7.509, 6.249], [4.805, 4.044, 8.41], [1.518, 5.846, 8.716], [0.939, 4.589, 2.934], [1.891, 1.987, 9.988]], "N": [[10.704, 1.231, 11.049], [7.202, 4.277, 4.053], [4.502, 0.311, 1.811], [10.974, 3.222, 9.096], [0.122, 5.585, 0.266], [3.621, 5.892, 7.422], [2.47, 7.607, 10.172], [1.478, 8.366, 7.432], [6.697, 7.883, 9.787], [7.884, 7.077, 1.217], [8.352, 10.7, 5.44], [0.037, 8.278, 0.966], [8.211, 4.366, 1.38], [10.933, 10.473, 8.857], [4.822, 8.334, 0.993], [1.855, 0.17, 2.693], [9.393, 1.969, 7.101]], "O": [[5.089, 5.532, 10.366], [9.918, 7.652, 9.063], [6.842, 1.738, 4.922], [10.064, 4.284, 4.23], [7.999, 0.059, 8.555], [2.477, 3.312, 4.141], [5.121, 2.763, 10.701], [4.342, 9.024, 8.742], [6.304, 10.758, 10.691], [10.158, 10.515, 2.024], [9.992, 1.552, 3.785], [7.282, 9.578, 2.625], [2.844, 0.351, 8.492], [3.385, 6.367, 4.54], [9.394, 7.534, 6.583], [8.452, 2.686, 9.92], [4.592, 3.619, 5.959], [4.355, 1.288, 4.45], [1.949, 10.377, 10.858], [5.908, 7.214, 3.926], [2.85, 4.229, 10.069], [5.664, 0.017, 7.101], [6.919, 5.469, 7.821], [7.38, 1.639, 2.15], [2.891, 5.666, 1.764], [6.884, 8.511, 7.241], [10.496, 3.17, 1.842], [8.77, 6.869, 4.063], [0.93, 5.081, 6.283], [8.636, 5.372, 9.834], [2.342, 2.834, 1.301], [0.453, 6.804, 4.169], [11.0, 9.84, 5.531], [2.559, 8.201, 2.448], [2.356, 3.239, 7.5], [9.634, 4.751, 7.021], [0.86, 1.569, 6.109], [5.536, 5.538, 1.817], [6.711, 2.763, 7.66], [4.861, 2.992, 2.338], [4.055, 9.263, 5.048], [8.847, 9.307, 10.931]], "Zr": [[4.321, 7.003, 2.666], [10.086, 5.954, 5.35], [0.065, 1.147, 2.086], [3.052, 9.982, 1.456], [3.993, 4.176, 0.737], [2.919, 4.827, 5.807], [8.577, 3.093, 3.045], [10.692, 10.079, 11.049], [7.057, 5.536, 0.16], [6.975, 9.002, 0.731], [8.003, 7.119, 8.203], [6.304, 9.919, 8.689], [9.675, 7.171, 0.02], [8.287, 3.841, 8.183]]}}, "run_times": ["melt and quench on the learned potential PET-MAD-S 1.6 (with VASP's single points, to correct its pressure), 6 runs (95 to 103 atoms): 7,395 to 11,347 s each on 4 vCPUs (AMD EPYC).", "r²SCAN+rVV10 relaxation in VASP, 6 runs (95 to 103 atoms): 653 to 7,182 s each on 16 vCPUs (AMD EPYC, Intel Xeon).", "r²SCAN response to a field in VASP, 4 runs (95 to 103 atoms): 2,577 to 4,084 s each on 16 vCPUs (AMD EPYC, Intel Xeon).", "r²SCAN+rVV10 force constants in VASP, 4 runs (95 to 103 atoms): 676 to 1,182 s each on 16 vCPUs (AMD EPYC, Intel Xeon).", "r²SCAN+rVV10 elastic constants in VASP, 6 runs (95 to 103 atoms): 1,308 to 3,447 s each on 16 vCPUs (AMD EPYC, Intel Xeon).", "HSE06 levels in VASP, 4 runs (95 to 103 atoms): 206 to 452 s each on 16 vCPUs (AMD EPYC, Intel Xeon).", "r²SCAN optical spectrum in VASP, 4 runs (95 to 103 atoms): 954 to 1,739 s each on 16 vCPUs (AMD EPYC)."]}